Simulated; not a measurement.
{"formula": "HfFeP", "space_group": "P-62m", "property": "relaxed structure and formation energy", "method": {"name": "r²SCAN", "program": "dft", "known_error": "On magnetic metals in our tests, it missed measured formation enthalpies by 0.08 eV per atom and volumes by 2% on average. Its competing phases and elements may have used any of our builds. Put on one zero, their energies agreed within 0.13 meV per atom in nine of ten, but about one magnetic run in fifty ended in another state."}, "notes": ["A learned potential took the relaxation's first steps, and DFT finished it. No distortion of lower symmetry was looked for, except any that an order of spins or orbitals brings, so the crystal may be unstable against one.", "The values with spin–orbit coupling rest on a further run, with no atom moved and the spins started along c. All the others leave it out.", "The hull is built from a list of measured and predicted phases of these elements, in the same method. Most of those were relaxed by a learned potential and then loosely by DFT, which in a few left the potential's cell as it was.", "In our tests the cohesive energies of 22 transition metals missed by 0.4 eV per atom on average, and a compound carries its elements' errors in proportion.", "The states at the Fermi level are averaged over about 0.1 eV.", "A label such as P1 counts that element's sites, in the structure's order.", "The formation energy is relative to hcp Hf, ferromagnetic bcc Fe and black P (measured enthalpies usually start from red P or else from white P, which lies higher).", "r²SCAN puts the magnetic metals Cr, Fe and Co too low in energy beside many of their compounds, so one that has been made can seem unstable, most of all where that element is among its competing phases. In our tests, the formation energies of CoSb, Co₂P, Zr₂Co, HfCo₂, FeGe, FeSi and Cr₃Si lay about 0.1 to 0.2 eV per atom above measured ones, but those of Pt's alloys with Cr or Fe (CrPt₃, FePt, FePt₃ and Fe₃Pt) lay about as far below.", "r²SCAN can give a metal moments that are too large, or that the real one lacks, and can choose the wrong order."], "caution": "Some of these results are doubtful; see the notes after them.", "structure": {"cell": {"a": 6.449, "c": 3.499}, "sites": [["Hf", "3f", 0.4058, 0, 0], ["Fe", "3g", 0.7496, 0, 0.5], ["P", "1a", 0, 0, 0], ["P", "2d", "1/3", "2/3", 0.5]], "relaxed_in": "r²SCAN", "before_relaxation": {"source": "a calculated one from the Alexandria database", "space_group": "P-62m", "cell": {"a": 6.199, "c": 3.697}, "sites": [["Hf", "3f", 0.4169, 0, 0], ["Fe", "3g", 0.7606, 0, 0.5], ["P", "1a", 0, 0, 0], ["P", "2d", "1/3", "2/3", 0.5]]}}, "values": {"formation_energy_eV_per_atom": -0.975, "energy_above_hull_meV_per_atom": 0, "cohesive_energy_eV_per_atom": 5.78, "band_gap_eV": 0.0, "states_at_fermi_level_per_eV_per_atom": 0.28, "unenhanced_sommerfeld_coefficient_mJ_per_K2_per_mol_of_atoms": 0.66, "density_g_per_cm3": 10.49, "volume_Å3_per_atom": 14.01, "magnetic_order": "antiferromagnetic", "kind_of_order_is_decided_in_this_method": true, "net_moment_μB_per_formula_unit": 0.0, "formation_energy_with_spin_orbit_eV_per_atom": -0.976, "band_gap_with_spin_orbit_eV": 0.0, "states_at_fermi_level_with_spin_orbit_per_eV_per_atom": 0.28, "dimensions_of_bonding": 3, "is_polar": false, "nearest_neighbours_Å": {"Fe–P": 2.38, "Hf–P": 2.62}, "neighbours": {"Hf": "5 P (1 at 2.62 and 4 at 2.63 Å), 6 Fe (2 at 2.82 and 4 at 2.88 Å) and 4 Hf at 3.39 Å", "Fe": "4 P (2 at 2.38 and 2 at 2.46 Å), 2 Fe at 2.80 Å and 6 Hf (2 at 2.82 and 4 at 2.88 Å) [FeP₄ tetrahedron, angles 95 to 116°]", "P1": "6 Fe at 2.38 Å and 3 Hf at 2.62 Å [PFe₆Hf₃ tricapped trigonal prism]", "P2": "3 Fe at 2.46 Å and 6 Hf at 2.63 Å"}, "lowest_mixture_of_other_formulas": [{"formula": "HfP", "space_group": "P6_3/mmc", "share_of_atoms": 0.667, "formation_energy_eV_per_atom": -1.437, "structure_is_from": "the Materials Project"}, {"formula": "Fe", "share_of_atoms": 0.333}], "energy_above_that_mixture_meV_per_atom": -17}, "notes_on_the_results": {"notes": ["Through its 5 P, Hf shares edges with 6 Hf and 6 Fe, and corners with 10 Hf (Hf–P–Hf 120 to 136°) and 6 Fe. Through its 4 P, Fe shares edges with 6 Hf and 2 Fe, and corners with 6 Hf and 10 Fe (Fe–P–Fe 95 to 140°).", "Another structure of this formula, one from the Materials Project in space group Pnma, lies 19 meV per atom above the crystal.", "The relaxed crystal is itself among the listed phases, one built by analogy with a form of HfRuP.", "A non-collinear magnetic order, of which none was calculated, is likely to be lower.", "In its magnetic order, a distortion shifts atoms by up to 0.02 Å, which is averaged out in the structure that is given.", "Its electrons could fill whole bands, but these overlap the next by at least 1.15 eV."]}, "run_times": {"relaxation_and_ground_state": ["The learned potential PET-OMat, first guess at the structure, which DFT may not use (9 atoms): 13 s on 4 vCPUs (AMD EPYC).", "r²SCAN single point, 10 runs: from 13 s (9 atoms, 112 k-points, spin-polarised) to 39 s (9 atoms, 896 k-points, spin-polarised) on 4 vCPUs (AMD EPYC), summing to 4.5 min.", "r²SCAN single point, 10 runs (18 atoms, spin-polarised): from 15 s to 43 s (both of those: 180 k-points, light settings) on 16 vCPUs (AMD EPYC), summing to 4.7 min.", "r²SCAN relaxation, 3 runs (spin-polarised): from 18 s (9 atoms, 360 k-points, 6 steps) to 62 s (18 atoms, 6×6×6 k-mesh, 6 steps) on 16 vCPUs (AMD EPYC), summing to 1.8 min.", "r²SCAN single point with band energies (18 atoms, 360 k-points, bands at 183 k-points, spin-polarised): 1.7 min on 16 vCPUs (AMD EPYC).", "r²SCAN single point with density of states (18 atoms, 72 k-points, 576-point k-mesh for the density of states, spin-polarised): 37 s on 16 vCPUs (AMD EPYC).", "r²SCAN+SOC single point with density of states (18 atoms, 72 k-points, 576-point k-mesh for the density of states): 1.9 min on 16 vCPUs (AMD EPYC).", "Together these used 3.2 vCPU-hours."]}}